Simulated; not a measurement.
{"step": "Al(N(CH3)2)I2* → AlI2* + N(CH3)2*", "face": "Al₃Ti(110)", "about": "Part of a network of reactions for the thermal atomic layer deposition of Al3Ti on itself. The slab was cut from the crystal at rev-vdW-DF2's lattice (a = 3.833, c = 8.610 Å), and is 8.1 Å thick, with its lowest 57% of atoms held and Al outermost. In rev-vdW-DF2 it had the lowest surface energy of 23 endings of 9 low-index faces that aren't polar, each in its smallest cell, at chemical potentials midway between those of the film's equilibria with its two neighbouring solids. In rev-vdW-DF2's tests of this slab with Cl, CO and an adatom, a finer k-mesh than the energies' moved an energy of adsorption by up to 0.03 eV (1.9%), a wider cell (where the site was the same) by 0.007 eV (0.5%), and more held layers by 0.07 eV (4.5%), where the percentages are of those energies' mean size.", "method": "Plane-wave PAW DFT in our DFT code. rev-vdW-DF2 made the structures and vibrations, from starts that learned potentials proposed, and r²SCAN+rVV10, optB88-vdW and RPBE are single points on those structures. optB88-vdW is close kin to rev-vdW-DF2, so their agreement shows little, and RPBE has no dispersion, so it binds large fragments too weakly. A star marks what is adsorbed. Each fragment is alone in its cell on a clean face, where a film that grows is crowded and rough. Energies are electronic, with no zero-point energy unless they say so. The slab is Al66Ti18, with its lowest 48 atoms held, in a cell of 1.40 nm² by 25 Å, with a dipole correction. Its k-mesh is 2×2 shifted for structures and 3×3 shifted for energies, which are extrapolated from a Gaussian smearing of 0.2 eV. Each energy had a search for lower electronic states. rev-vdW-DF2's also tested for a magnet, and the other methods have spin only where it found one. Wavenumbers are with the slab held still, so by the reduced mass the stretch of a bond to one of its atoms is too low, by up to about half where that atom is much the lighter. Reactants and products are each at their lowest found, and apart, from runs that aren't among those timed here. Free molecules and solids were relaxed in rev-vdW-DF2 too, in cells and meshes of their own, and each method has one cutoff for them and the slab. Atoms count as bonded within 1.22 times the sum of their covalent radii plus 0.1 Å, and hollows of different stacking aren't told apart.", "search": "The learned potential PET-MAD began 18 scans and 40 guesses with the bonds half made, and refined the lowest, which it also tried at 24 other places. Another learned potential climbed from 32 copies of the lowest tops. DFT tried 2 of the lowest paths, and a lower one may exist. Moves between sites and conformers are taken to be faster than the step. One calculator jumped between all these structures, which is the likely cause of any warning on its trajectory's energy.", "known_errors": ["Against 15 barriers of small molecules on Ru, Rh, Ir and NiAl, derived from measurements (three are those of functionals that match molecular beams, one of them RPBE), the mean absolute error was 0.41 eV (46% of the mean size) in rev-vdW-DF2, 0.50 (55%) in r²SCAN+rVV10, 0.35 (39%) in optB88-vdW and 0.16 (18%) in RPBE. On average rev-vdW-DF2 put the 7 from the gas 0.56 eV (77%) too low, the 5 splittings on the surface 0.29 eV (31%) too low and the 3 recombinations 0.28 eV (22%) too high. In rev-vdW-DF2, 29 differences between them of over 0.2 eV (0.87 on average) were 58% off, and 86% had the right sign. So rev-vdW-DF2 missed our pass mark (0.2 eV and 25%, with differences under 50% off and 85% right in sign). RPBE met it. Trends between faces are barely tested. No measured case had a halogen, a precursor or a large ligand, or was on Mo or a silicide.", "In all 26 whole reactions that were checked against tabulated enthalpies (of metal halides, carbonyls and RuO₄), all four methods put the way from the gaseous precursor to the film too far uphill, by a mean 1.6 to 1.9 eV a molecule (47% to 57% of the mean size). Their spread doesn't show this error, and how it's shared among the steps is unknown.", "A random 162 steps were searched again on PET-MAD alone, about three times as hard and from another seed. In rev-vdW-DF2 its top was over 0.1 eV lower (about 14% of a typical barrier) in 24, and that much higher in 11. Only 10 of the lower ones were converged saddles that lead to the products, and those were at most 0.5 eV lower.", "As a test of the program alone, VASP made r²SCAN+rVV10 single points on the same structures for 1099 steps of smaller fragments without spin. Its barriers differed from our DFT code's by a mean 0.004 eV (0.6% of their mean size), and by at most 0.03."], "outcome": "The top is a saddle that was converged on DFT's forces, with a negative curvature along its mode. DFT relaxations from its two sides gave the structures before and after it. Those could stop at 0.05 eV/Å, so either may be a shelf and no true minimum.", "top_above_the_reactants_eV": {"rev-vdW-DF2": 0.84, "r²SCAN+rVV10": 0.91, "optB88-vdW": 0.85, "RPBE": 0.75, "range": "0.16 eV, 19% of their mean size (0.07 eV without RPBE)"}, "top_above_the_free_molecule_eV": {"rev-vdW-DF2": -1.87, "r²SCAN+rVV10": -1.89, "optB88-vdW": -1.85, "RPBE": -0.61, "range": "1.28 eV, 82% of their mean size (0.04 eV without RPBE)", "signs": "agree"}, "reaction_energy_eV": {"rev-vdW-DF2": 0.19, "r²SCAN+rVV10": 0.2, "optB88-vdW": 0.22, "RPBE": 0.03, "range": "0.19 eV, 119% of their mean size (0.03 eV without RPBE)", "signs": "too near zero to tell"}, "rates": {"about": "By transition-state theory, at kT/h over the highest in free energy of the top and the two sides, with no tunnelling, diffusion or count of equivalent paths. Where two fragments meet, a constant is per site, and is to be multiplied by both coverages. The adsorbate's atoms vibrate harmonically on a rigid slab, with imaginary modes and those under 50 cm⁻¹ raised to that, which understates the entropy of what is loosely bound.", "°C": [200, 300, 400], "forward": {"rev-vdW-DF2_zero_point_change_to_the_top_eV": -0.05, "rev-vdW-DF2_prefactor_over_the_top_at_300_°C_per_s": "2.0e+13", "log10_rate_constant_per_s": {"rev-vdW-DF2": [4.8, 6.4, 7.4], "r²SCAN+rVV10": [4.1, 5.7, 6.9], "optB88-vdW": [4.7, 6.3, 7.4], "RPBE": [5.8, 7.2, 8.1], "range": [1.7, 1.5, 1.2], "range_without_RPBE": [0.7, 0.7, 0.5]}}, "backward": {"rev-vdW-DF2_zero_point_change_to_the_top_eV": -0.03, "rev-vdW-DF2_prefactor_over_the_top_at_300_°C_per_s": "9.0e+12", "log10_rate_constant_per_s": {"rev-vdW-DF2": [6.4, 7.5, 8.4], "r²SCAN+rVV10": [5.7, 7.0, 7.9], "optB88-vdW": [6.6, 7.8, 8.6], "RPBE": [5.6, 6.9, 7.9], "range": [1.0, 0.9, 0.7], "range_without_RPBE": [0.9, 0.8, 0.7]}}, "from_the_gas": {"about": "Of an ideal gas that is trapped at every collision, and then either leaves or takes this step, on 15 sites a nm².", "collisions_per_site_and_s_at_10_Pa": [4500.0, 4100.0, 3800.0], "log10_chance_per_collision": {"rev-vdW-DF2": [0.0, 0.0, 0.0], "r²SCAN+rVV10": [0.0, 0.0, 0.0], "optB88-vdW": [0.0, 0.0, 0.0], "RPBE": [-0.1, -0.4, -0.9], "range": [0.1, 0.4, 0.9], "range_without_RPBE": [0.0, 0.0, 0.0]}}}, "in_rev-vdW-DF2": {"apart": {"Al(N(CH3)2)I2*": "Al to 4 Al and 1 Ti; N to 1 Al; I to 1 Al", "AlI2*": "Al to 4 Al and 1 Ti; I to 1 Al (×2)", "N(CH3)2*": "N to 2 Al"}, "along_the_path": {"before": {"eV_against_the_top_on_the_structures_mesh": -0.84, "parting_Al1–N6_Å": 2.0, "bonded": "Al to 4 Al and 1 Ti; N to 1 Al; I to 1 Al"}, "top": {"eV_against_the_top_on_the_structures_mesh": 0.0, "parting_Al1–N6_Å": 3.16, "bonded": "Al to 4 Al and 1 Ti; N to 1 Al; I to 1 Al (×2)"}, "after": {"eV_against_the_top_on_the_structures_mesh": -0.62, "parting_Al1–N6_Å": 3.78, "bonded": "Al to 4 Al and 1 Ti; N to 2 Al; I to 1 Al (×2)"}}, "at_the_top": {"bonds_to_the_slab_Å": {"Al1–Ti(s)": [2.58], "Al1–Al(s)": [2.81, 2.87, 2.91, 2.96], "N6–Al(s)": [1.87], "I11–Al(s)": [2.91], "I12–Al(s)": [3.09]}, "own_bonds_Å": {"C2–N6": 1.46, "N6–C7": 1.46, "Al1–I11": 2.72, "Al1–I12": 2.64}, "bader_charge_e": -1.43, "bader_charges_e": {"Al1": 0.71, "C2": 0.33, "N6": -1.37, "C7": 0.32, "I11": -0.69, "I12": -0.69}, "work_function_eV": {"clean": 4.3, "with_it": 4.36}, "d_band_centre_of_the_bonded_atoms_when_clean_eV": 1.23, "largest_move_of_a_slab_atom_Å": 0.19, "wavenumbers_cm-1": "114i 25 29 38 59 67 74 93 121 146 164 207 234 262 268 307 315 488 932 1038 1063 1108 1132 1223 1386 1406 1408 1419 1434 1458 2844 2861 2889 2905 2975 2984", "structure_Å": "Al1 0.00 0.00 1.32; C2 1.86 -3.45 2.74; H3 1.30 -3.20 3.67; H4 2.80 -3.96 3.04; H5 1.25 -4.16 2.16; N6 2.13 -2.24 1.97; C7 2.95 -1.31 2.73; H8 3.90 -1.77 3.05; H9 3.18 -0.41 2.14; H10 2.42 -0.99 3.66; I11 1.03 1.96 2.91; I12 -1.48 -1.42 2.98; Ti(s) 0.19 -0.05 -1.25; Al(s) -1.21 -2.25 0.02; Al(s) 1.60 2.15 0.06; Al(s) 1.58 -2.16 0.18; Al(s) -1.20 2.14 -0.06"}}, "notes": ["No barrier was sought between the gas and its adsorbed state."], "run_times": ["a search for a fragment's poses with the learned potential PET-MAD (96 atoms): 534 s on 16 vCPUs (AMD EPYC).", "a search for a step's saddles with the learned potential PET-MAD (96 atoms): 1,826 s on 16 vCPUs (Intel Xeon).", "rev-vdW-DF2 search for a saddle and its ends in our DFT code, with the learned potential PET-MAD choosing the steps (96 atoms): 507 s on 16 vCPUs (Intel Xeon).", "rev-vdW-DF2 relaxation of a slab in our DFT code (84 atoms): 22 s on 16 vCPUs (AMD EPYC).", "rev-vdW-DF2 single point on a slab in our DFT code, with a search for lower electronic states, 3 runs (84 to 96 atoms): 16 to 228 s each on 16 vCPUs (AMD EPYC).", "r²SCAN+rVV10 single point on a slab in our DFT code, with a search for lower electronic states, 2 runs (84 to 96 atoms): 87 to 344 s each on 16 vCPUs (AMD EPYC, Intel Xeon).", "optB88-vdW single point on a slab in our DFT code, with a search for lower electronic states, 2 runs (84 to 96 atoms): 23 to 44 s each on 16 vCPUs (AMD EPYC).", "RPBE single point on a slab in our DFT code, with a search for lower electronic states, 2 runs (84 to 96 atoms): 21 to 88 s each on 16 vCPUs (AMD EPYC, Intel Xeon).", "searches for saddles and their ends with a learned potential, and not DFT (96 atoms): 41 s on one shared H100.", "rev-vdW-DF2 force constants of an adsorbate by finite differences in our DFT code, 2 runs (96 atoms): 405 to 680 s each on 16 vCPUs (AMD EPYC, Intel Xeon)."]}